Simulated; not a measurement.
{"what": "Modifying a surface, as before an etch: added HCl, on bare tetragonal SrTiO₃(001), TiO₂-ended", "coverage": "3 HCl molecules in the cell, which is 2.5 per nm², or 3/4 for each (1×1) cell of the unreconstructed face (a tetragonal cell, with twice the cubic one's area)", "series": "The coverage changes, through 1, 3, 6, 9, 12 and 18 in the cell.", "method": "Plane-wave PAW DFT in our DFT code, with a smooth cutoff centred on 570 eV, a Γ-centred 2×2 mesh, a dipole correction, and Gaussian smearing of 0.02 eV, extrapolated to zero. Slabs and gases were relaxed in r²SCAN+rVV10. RPBE, rev-vdW-DF2 and HSE06 are single points on the r²SCAN+rVV10 structures and lattice, and of those only rev-vdW-DF2 has dispersion. The cell keeps the untreated lattice, so a modified layer can be strained. Energies have no zero-point, thermal or spin–orbit terms, and none is a barrier. Each slab's energy had a search for lower electronic states, spin-polarised ones included (a lighter one in HSE06). Each gas is the lowest of a few shapes, in each functional's own lowest spin, which needn't be the measured ground state.", "starting_surface": "Sr₁₆Ti₂₄O₆₄, over 121.1 Å². The slab was cut from the bulk crystal, with 5 planes, of which the lowest 2 are held. Its back is bare and relaxed. This slab is the plain cut of the crystal's low-temperature form, and leaves out any reconstruction of the real face.", "search": "Basin hopping with short anneals, on the learned potentials PET-MAD-XS and PET-MAD-S (1.6), which have no spin, tried 5,191 structures, with the added atoms on the surface, in its bonds and beneath it. From the lowest, 200 more were tried on another learned potential. The lowest structures at a lower coverage (repeated at other sites) and with other added elements were also tried here, first on a learned potential. The structure shown was missed by this coverage's own search, and made from the lowest with another element in the added one's place. The surface's own atoms could move, but none was added or lost. A structure didn't count if a molecule had come off (but for a hydride that hydrogen bonds hold), if two like added atoms had bonded, if one lay among the held atoms, or if it stood over 6 Å above the starting top. DFT calculated 21 of them and relaxed 19, with PET-MAD-S choosing the optimiser's steps. The lowest in this cell needn't be the real surface's form, nor one that it can reach.", "known_errors": "This surface's values haven't been checked against measurements. On elemental metals, r²SCAN+rVV10 overbound 14 measured adatoms by a mean 12% of their bonds (0.41 eV), and RPBE erred by 5%. Against nine measured enthalpies of reactions among main-group gases, the bare electronic energies were off by a mean 2% (0.16 eV) in r²SCAN+rVV10, 8% in RPBE, 5% in rev-vdW-DF2 and 2% in HSE06. Against four of tungsten's fluorides, which also lack spin–orbit coupling, r²SCAN+rVV10 overbound by a mean 7% (0.9 eV). Removal energies haven't been checked against measurements, and aren't etch rates. They can jump by several eV between coverages, with how well the hole heals. Of about 1,600 whose remaining atoms another calculation also reached, a fifth were over 10% lower with the rest in its lowest known form. RPBE's removal energies can be far below the others'. In one test each on Si, TiN and HfO₂, relaxing the slabs in RPBE at its own volume raised them by 1, 5 and 19% (up to 0.65 eV), which closed under a fifth of that difference. A second search, twice as hard and from another seed, ended over 0.05 eV a cell above or below the first in 3 of 78 plain overlayers, and in 33 of 76 rebuilt layers. Those 33 differed by a median 3% of the mean reaction energy (0.04 eV), and four by over 10%. On the same structures and one k-point, VASP differed from our DFT code by a mean 0.7% in both 173 reaction energies (0.01 eV) and 100 removal energies (0.03 eV). Lower structures can still have been missed. A rebuilt layer's shift of levels depends on the structure that its search ended in, which all the methods share. In 76 such layers a second search moved it by a mean 22% (0.24 eV) in r²SCAN+rVV10, and by up to 2 eV, with a change of sign. It moved 78 plain overlayers' shifts by a mean 4%, and seven of those by 0.05 to 0.5 eV.", "lowest_structure_in_r²SCAN+rVV10": "Back bonds broken in the cell: 4. Added atoms that lie beneath a neighbour, other than H on N, O or a halogen: 0. Still whole: 0 of the 3 HCl. New bonds among the surface's own atoms: 1 Ti–O. A structure with no broken back bond, and no added atom beneath a neighbour, is within 0.01 eV for each added atom, which is too near to rank. Formed, and still on the surface: 1 H₂O (1 bonded to an atom of the surface).", "reaction_energies_eV (negative is downhill)": [{"reaction": "HCl(g) → HCl(surface, split or whole)", "mean_from_the_starting_surface": {"r²SCAN+rVV10": -1.84, "RPBE": -1.2, "rev-vdW-DF2": -1.64, "HSE06": -1.62}, "methods_on_its_sign": "they agree", "mean_from_1_to_3_in_the_cell": {"r²SCAN+rVV10": -1.79, "RPBE": -1.11, "rev-vdW-DF2": -1.6, "HSE06": -1.56}}], "taking_off_an_atom": {"about": "The energy to take one atom of the surface into the gas, alone or with ligands from within 5 Å. PET-MAD-S ranked up to 12 unlike atoms that have enough within that reach, mostly with only their own and the nearest others, and DFT relaxed what the easiest of those left behind. That had no further search, so each value is an upper bound on its reaction's energy in this cell. A lone atom was taken from a modified site. Bonds and moves are net changes, since a like atom can drop into the hole. Only these products were tried.", "from_this_surface": [{"leaves_as": "H₂O(g)", "its_unpaired_electrons_in_r²SCAN+rVV10": 0, "energy_eV": {"r²SCAN+rVV10": 1.67, "RPBE": 0.95, "rev-vdW-DF2": 1.5, "HSE06": 1.39}, "methods_on_the_sign": "they agree", "bonds_cut": {"Ti–O": 1}, "its_ligands": "It had 2 of its 2 ligands already.", "atoms_tried": 9, "largest_move_of_the_rest_Å": 0.35}]}, "the_modified_layer": {"about": "All in r²SCAN+rVV10, as means over each group. For the surface's own atoms, two numbers are the values before and after the modification. Bonds are judged by distance. A back bond joins two of the starting surface's atoms, other than H and terminal groups, and counts as broken once it's 25% longer or another atom has gone into it. ICOHP (more negative for a stronger covalent bond, and not a bond energy) and the bond order ICOBI come from our DFT code's own, still provisional projection, and compare only between bonds of the same elements. Bader's charges are left out where their basins are in doubt. Löwdin's depend on the projection, and show only trends. An H on an anion can lie near enough to Sr to count as bonded to it, here and in the removals, which is only a contact.", "added_atoms": [{"atoms": "2 Cl, bonded to 1 Ti", "height_over_those_Å": 2.3, "Bader_charge_e": -0.64, "Löwdin_charge_e": -0.41, "Cl–Ti": {"length_Å": 2.31, "ICOHP_eV": -3.96, "ICOBI": 0.75}}, {"atoms": "1 Cl, bonded to 2 Ti", "height_over_those_Å": 1.32, "Bader_charge_e": -0.7, "Löwdin_charge_e": -0.42, "Cl–Ti": {"length_Å": 2.512, "ICOHP_eV": -2.47, "ICOBI": 0.39}}, {"atoms": "3 H, bonded to 1 O", "height_over_those_Å": 0.3, "Bader_charge_e": 0.62, "Löwdin_charge_e": 0.41, "H–O": {"length_Å": 0.978, "ICOHP_eV": -9.07, "ICOBI": 0.74}}], "lowest_and_highest_added_atom_over_the_starting_top_Å": [0.79, 2.42], "mean_distance_to_the_nearest_like_added_atom_Å": {"Cl": 4.49, "H": 2.66}, "the_surface's_atoms": [{"atoms": "1 O, bonded to 1 H of the added atoms", "rise_Å": 0.29, "Bader_charge_e": [-1.25, -1.29], "change_of_Löwdin_charge_e": 0.02, "back_bonds_an_atom": {"before": 4.0, "kept": 4.0}, "kept_back_bonds": {"to": "Sr, Ti", "length_Å": [2.311, 2.539], "ICOHP_eV": [-2.66, -1.54], "ICOBI": [0.411, 0.208]}}, {"atoms": "1 lifted O, bonded to 2 H of the added atoms", "rise_Å": 2.0, "Bader_charge_e": [-1.25, -1.22], "change_of_Löwdin_charge_e": 0.21, "back_bonds_an_atom": {"before": 4.0, "kept": 0.0, "broken": 4.0, "new": {"Ti": 1.0}}}, {"atoms": "4 Ti, bonded to 1 Cl of the added atoms", "rise_Å": 0.11, "Bader_charge_e": [2.29, 2.26], "change_of_Löwdin_charge_e": -0.05, "back_bonds_an_atom": {"before": 5.0, "kept": 4.5, "broken": 0.5}, "kept_back_bonds": {"to": "O", "length_Å": [1.927, 1.951], "ICOHP_eV": [-4.85, -4.74], "ICOBI": [0.779, 0.756]}}], "broken_back_bonds_in_the_cell": 4}, "levels_eV": {"about": "The edges are the highest filled and lowest empty levels on the mesh, from the vacuum over the top face. The whole slab's are often states of its untreated back, so the upper half's take only levels with a third or more of their weight above about the starting slab's middle, and can jump by 1 eV or more as a level crosses that share. They are a thin slab's, which may be surface states, and aren't the bulk's ionisation energy or electron affinity.", "edges": {"r²SCAN+rVV10": {"before": {"whole_slab": [-5.5, -3.78], "upper_half": [-5.5, -3.78]}, "after": {"whole_slab": [-6.5, -4.8], "upper_half": [-7.1, -4.8]}}, "HSE06": {"before": {"whole_slab": [-6.16, -3.3], "upper_half": [-6.16, -3.3]}, "after": {"whole_slab": [-7.22, -4.38], "upper_half": [-7.79, -4.38]}}}, "rise_of_the_vacuum_level_over_the_held_atoms'_potential": {"r²SCAN+rVV10": 1.0, "RPBE": 1.02, "rev-vdW-DF2": 0.91, "HSE06": 1.06}}, "other_structures": {"others_that_r²SCAN+rVV10_relaxed_to_within_0.01_to_0.2_eV_a_cell": 10, "some_with_other_sites_or_bonds (which needn't be the next lowest)": [{"r²SCAN+rVV10_energy_above_this_one_eV_a_cell": 0.04, "added_atoms": "3 Cl bonded to 1 Ti; 3 H bonded to 1 O. Broken bonds of the surface's own: 0."}]}, "structure": {"about": "Relaxed in r²SCAN+rVV10, in Cartesian Å, and without its 40 deepest atoms.", "cell": [[11.005, 0.0, 0.0], [0.0, 11.005, 0.0], [0.0, 0.0, 27.0]], "added": ["Cl 5.15 10.74 12.21", "Cl 0.14 10.75 12.20", "H 3.50 9.31 12.01", "H 1.94 9.28 11.99", "Cl 6.75 7.01 11.04", "H 6.12 2.12 10.58"], "others": ["O 2.73 8.74 11.79", "O 6.75 1.57 10.08", "Ti 0.13 10.96 9.91", "Ti 5.44 10.79 9.90", "O 1.31 6.94 9.83", "Ti 2.76 8.11 9.79", "O 1.37 4.19 9.78", "O 6.87 4.21 9.77", "O 4.07 6.87 9.74", "O 4.12 4.11 9.74", "O 9.56 6.89 9.74", "O 1.32 1.43 9.73", "O 9.52 1.38 9.73", "Ti 5.43 5.33 9.73", "O 9.63 4.14 9.72", "Ti 8.43 8.32 9.70", "O 4.06 1.40 9.70", "Ti 8.39 2.77 9.69", "O 6.88 9.70 9.67", "Ti 0.07 5.46 9.67", "Ti 2.74 2.64 9.66", "O 9.64 9.63 9.60", "O 1.35 9.69 9.58", "O 4.13 9.60 9.54", "O 5.61 5.64 7.91", "O 8.08 8.09 7.90", "Sr 8.26 11.00 7.89", "Sr 2.75 10.95 7.89", "Sr 0.06 8.25 7.88", "Sr 0.02 2.69 7.87", "O 8.17 2.71 7.86", "Sr 5.51 2.67 7.86", "Sr 2.74 5.48 7.86", "Sr 5.46 8.26 7.85", "O 0.05 5.55 7.85", "Sr 8.28 5.47 7.85", "O 5.58 0.13 7.84", "O 2.70 2.77 7.83", "O 2.69 8.16 7.83", "O 10.99 0.10 7.80", "O 9.53 9.70 5.98", "O 4.07 4.23 5.97", "Ti 10.99 10.95 5.97", "Ti 5.51 10.95 5.97", "O 4.06 9.71 5.97", "O 9.55 4.22 5.95", "Ti 2.75 8.20 5.93", "O 9.69 6.97 5.92", "O 6.80 4.09 5.91", "O 6.81 9.57 5.91", "O 1.30 9.57 5.90", "Ti 8.25 8.19 5.89", "O 4.20 6.96 5.89", "Ti 5.51 5.46 5.89", "O 4.19 1.48 5.88", "O 1.30 4.08 5.88", "Ti 2.75 2.67 5.87", "Ti 8.26 2.68 5.87", "Ti 0.01 5.45 5.87", "O 9.69 1.48 5.87", "O 1.45 1.34 5.86", "O 1.43 6.81 5.84", "O 6.95 1.34 5.83", "O 6.94 6.82 5.82"]}, "run_times": ["r²SCAN+rVV10 relaxation of the starting surface in our DFT code, with other functionals' single points (104 atoms): 1,175 s on 16 vCPUs (Intel Xeon).", "r²SCAN+rVV10 relaxations of a gas in our DFT code, with other functionals' single points, 2 runs (2 to 3 atoms): 291 to 800 s each on 8 vCPUs (AMD EPYC).", "relaxations with the treatment undone, on the learned potential PET-MAD-S (1.6): 36 s on 16 vCPUs (AMD EPYC 9755).", "HSE06 single points in our DFT code, from r²SCAN+rVV10's states, 2 runs (104 to 110 atoms): 51 to 108 s each on one H100.", "basin hopping on the learned potentials PET-MAD-XS and PET-MAD-S (1.6), 2 runs (110 atoms): 1,161 to 1,362 s each on 16 vCPUs (Intel Xeon).", "random changes to structures, with no calculation: 9 s on 4 vCPUs (AMD EPYC).", "relaxations with a learned potential, and not DFT, 5 runs (110 atoms): 2 to 34 s each on one shared H100.", "r²SCAN+rVV10 relaxations of a coverage's candidates in our DFT code, with other functionals' single points, 2 runs (110 atoms): 991 to 4,629 s each on 16 vCPUs (Intel Xeon 6975P-C).", "r²SCAN+rVV10 relaxations of the surfaces that products leave behind, in our DFT code, with other functionals' single points (107 atoms): 1,574 s on 16 vCPUs (AMD EPYC 9755)."]}